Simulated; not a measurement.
{"formula": "Y2CdF8", "space_group": "C2/m", "property": "effective masses", "method": {"name": "r²SCAN without spin–orbit coupling or phonons, as the bare bands' conductivity masses, averaged over each edge's carriers at 300 K", "program": "The DFT code and BoltzTraP2 26.3.1", "known_error": "We have no test on bands as narrow as its holes', whose masses depend strongly on the functional, and whose real carriers often hop as small polarons, while in our tests the electrons' masses of 12 semiconductors were 8% off HSE06's."}, "notes": ["A carrier's mass is the harmonic mean over directions.", "The distance to the next band is the least at one k-point, among the states within 0.1 eV of the edge.", "Coordinates of k are in the reciprocal axes of the conventional cell.", "The remaining notes are on the crystal's structure and ground state.", "The gap of a halide in r²SCAN is typically 25 to 35% too narrow, by our tests."], "caution": "Some of these results are doubtful; see the notes after them.", "structure": {"cell": {"a": 14.285, "b": 3.646, "c": 5.433, "beta": 109.66}, "sites": [["Y", "4i", 0.3242, 0, 0.3155], ["Cd", "2a", 0, 0, 0], ["F", "4i", 0.0965, 0, 0.4481], ["F", "4i", 0.1786, 0, 0.9625], ["F", "4i", 0.2843, 0, 0.6761], ["F", "4i", 0.4601, 0, 0.1937]], "relaxed_in": "r²SCAN", "starting_structure": "a calculated one from the Alexandria database"}, "values": {"electron_mass_mₑ": 0.82, "electron_masses_by_direction_mₑ": {"along b": 0.65, "at 7° from c": 0.84, "at 7° from the normal to the bc plane": 1.1}, "electron_density_of_states_mass_mₑ": 0.81, "effective_density_of_conduction_states_at_300_K_per_cm3": 1.8e+19, "conduction_bottom_at": "Γ", "distance_to_the_next_conduction_band_eV": 2.5, "hole_mass_mₑ": 10, "hole_masses_by_direction_mₑ": {"along b": 5.8, "at 11° from [10−1]": 13, "at 29° from the normal to the ab plane": 20}, "hole_density_of_states_mass_mₑ": 12, "effective_density_of_valence_states_at_300_K_per_cm3": 1e+21, "valence_top_at": "near k = (0.94, 0.07, −0.48)", "distance_to_the_next_valence_band_eV": 0.0}, "ground_state": {"method": "r²SCAN", "program": "dft", "energy_above_hull_meV_per_atom": 30, "magnetic_order": "none"}, "notes_on_the_results": {"notes": ["HSE06 puts the valence top at zone-boundary point k = (1, 0, −0.5), so the holes' masses may differ from these."]}, "run_times": {"this_property": ["r²SCAN single point with band energies, 2 runs (11 atoms, 80 k-points): 8 s (bands at 1 k-point) and 20 s (bands at 112 k-points) on 4 vCPUs (Intel Xeon).", "r²SCAN single point with band energies, 4 runs (11 atoms, 80 k-points): from 11 s (bands at 297 k-points) to 13 s (bands at 320 k-points) on 16 vCPUs (Intel Xeon), summing to 49 s.", "BoltzTraP2, band interpolation and Boltzmann transport (11 atoms, 5 bands, 533 irreducible k-points): 11 s on 4 vCPUs (Intel Xeon).", "Together these used 16 vCPU-minutes."]}}